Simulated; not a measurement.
{"formula": "ScHf3Cu2", "space_group": "P4mm", "property": "optical response and colour of a metal", "method": {"name": "r²SCAN", "program": "dft", "known_error": "In our tests on 21 metals, its reflectance near 633 nm missed the measured one by 4 percentage points in the median, but by 19 to 28 in copper, TiN and AuAl₂, and in an earlier test by 38 in VN."}, "notes": ["The spectrum is that of independent particles, without local fields or spin–orbit coupling. The free electrons' damping isn't calculated, but taken as 0.1 eV. The transitions between bands are smeared by 0.1 eV, and their lifetimes, which would smooth peaks and dips, are left out.", "A reflectance is a flat surface's at normal incidence, and the colour is that of its mirror reflection in daylight. They and ε are means over polarisations. The film is free-standing and has that mean ε, and the sunlight is AM1.5G. The sphere is far smaller than the wavelength, and a value for a range is a mean over photon energy. The dip is the lowest clear local minimum from 390 to 750 nm, and its place is only rough.", "r²SCAN puts the filled d bands of Cu too high, so any transitions from them begin too low, in a true metal by some tenths of an eV. These are the figures of the magnetic order that is given, and can change much with that order. The plasma energy and colour can be far off if the moments are false.", "The lowest plasmon is taken as the first energy at which ε₁ rises through zero with an ε₂ under 2, or under 5 if that zero is sharp. The strongest peak of energy loss can lie far higher. Over 8 eV ε₁ often grazes zero, so the plasmon can be many eV wide, and another zero could have counted. Its energy hasn't been tested against measurement."], "caution": "The crystal's structure or ground state is in some doubt; see the notes after the results.", "values": {"unscreened_plasma_energy_of_free_electrons_eV": 3.58, "least_unscreened_plasma_energy_over_polarisations_eV": 2.57, "polarisation_of_plasmon_and_onset": "across c", "lowest_plasmon_eV": 15.26, "interband_onset_eV": null, "reflectance_percent": {"450 nm": 53, "550 nm": 57, "633 nm": 53, "650 nm": 53}, "permittivity_at_633_nm": {"ε1": 1.9, "ε2": 19}, "dip_in_reflectance": {"wavelength_nm": 610, "reflectance_percent": 52}, "interband_ε2": {"0.5 eV": 50, "0.75 eV": 37, "1 eV": 38, "1.25 eV": 35, "1.5 eV": 26, "2 eV": 19, "3 eV": 15, "5 eV": 8.8}, "colour_CIELAB": {"L*": 79, "a*": -4, "b*": 2, "C*": 5}, "sunlight_absorbed_by_an_opaque_piece_percent": 41, "daylight_through_a_10_nm_film_percent": 21, "width_of_hyperbolic_range_eV": 0.0, "absorption_of_a_small_sphere_in_water_um2_per_um3": {"400 to 700 nm": 14, "700 to 1350 nm": 5.1}, "mean_interband_ε2_from_800_to_2500_nm": 36}, "structure": {"cell": {"a": 3.155, "c": 11.265}, "sites": [["Sc", "1a", 0, 0, 0], ["Hf", "1a", 0, 0, 0.3104], ["Hf", "1b", 0.5, 0.5, 0.495], ["Hf", "1b", 0.5, 0.5, 0.8021], ["Cu", "1a", 0, 0, 0.6493], ["Cu", "1b", 0.5, 0.5, 0.1593]], "relaxed_in": "r²SCAN", "starting_structure": "a calculated one from the Open Quantum Materials Database"}, "ground_state": {"method": "r²SCAN", "program": "dft", "energy_above_hull_meV_per_atom": 54, "magnetic_order": "ferromagnetic", "kind_of_order_is_decided_in_this_method": false}, "notes_on_the_results": {"notes": ["The free electrons' plasma energy is 3.58 eV (4.0 across c and 2.6 along c). The plasmon is given for light polarised across c, where the crystal conducts best. That polarisation's ε₁ first rises through zero at 0.90 eV, but with an ε₂ of 33 that is too damped to count as a plasmon. The lowest zero that is sharp, or has little loss, is the plasmon at 15.26 eV.", "For light polarised across c, the ε₂ of the transitions between bands is already over 1 at 0.3 eV, the lowest energy that is looked at, so no onset is given. A clear window, in which it stays under 1 just above the plasmon, is looked for only where the plasmon lies under 5 eV.", "At 633 nm, by axis, ε is 5.0 + 20i across c and −4.4 + 17i along c. Depending on the polarisation, it reflects 51% across c and 57% along c, a contrast of 6 points.", "The absorption of a small sphere of it in water has no strong, clear peak between 0.5 and 5 eV, but rises to 54 μm² per μm³ by 5 eV. The sphere's plasmon needs ε₁ near −3.5 and a small ε₂.", "From 4.01 eV to 5.21 eV, ε₁ is negative for one polarisation and positive for another, and that is the widest of several such stretches. But to count as hyperbolic it has to be larger in size than ε₂ in both, and no such range is 0.05 eV wide. Within that stretch it comes nearest at 4.16 eV, where ε is −1.0 + 9.1i across c and 0.88 + 6.7i along c.", "The remaining notes are on the crystal's structure and ground state.", "The magnetic order is undecided, since the lowest states are too close to rank with confidence. DFT often gives a metal weak moments that the real one lacks, so this one's may not be real."]}, "run_times": {"this_property": ["r²SCAN single point with independent-particle optics (6 atoms, 726 k-points, 363-point k-mesh for the optics, 119 bands, k·p interpolation between the k-points, spin-polarised): 2.2 min on 4 vCPUs (AMD EPYC)."]}}